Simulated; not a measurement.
{"formula": "HoBi(AsO4)2", "space_group": "I-4m2", "property": "band gap", "method": {"name": "HSE06, without phonons or spin–orbit coupling, but for the values that name the coupling", "program": "Our DFT code (and our DFT code for the ground state's spin–orbit coupling)", "known_error": "In our tests on 56 compounds of Tl, Pb or Bi, HSE06 without spin–orbit coupling missed the measured gap by 0.5 eV on average, and was usually too wide."}, "notes": ["Real 4f levels can lie within the gap, and absorb light below it.", "In our tests on 16 gaps under 4 eV, HSE06 with the coupling was 0.2 eV narrower than measured on average, and it can be 1 eV narrower in an ionic crystal.", "Coordinates of k are in the reciprocal axes of the conventional cell.", "The remaining notes are on the crystal's structure and ground state.", "Ho is calculated as trivalent, with its 4f electrons held in the core, so their moment and levels are left out. Its PAW file is pslibrary's, regenerated with an added f projector that was set by agreement with VASP."], "structure": {"cell": {"a": 7.155, "c": 6.353}, "sites": [["Ho", "2a", 0, 0, 0], ["Bi", "2c", 0, 0.5, 0.25], ["As", "2b", 0, 0, 0.5], ["As", "2d", 0, 0.5, 0.75], ["O", "8i", 0.1761, 0, 0.6774], ["O", "8i", 0.3161, 0, 0.0826]], "relaxed_in": "r²SCAN", "starting_structure": "a calculated one, made by putting other elements into a structure from the Materials Project or the Crystallography Open Database and relaxing it with the learned potential PET-OMat"}, "values": {"band_gap_eV": 4.71, "gap_type": "direct", "valence_top_at": "zone-boundary point k = (0.5, 0.5, 0)", "conduction_bottom_at": "zone-boundary point k = (0.5, 0.5, 0)", "least_direct_gap_eV": 4.71, "band_gap_with_spin_orbit_eV": 4.17, "least_direct_gap_with_spin_orbit_eV": 4.24}, "ground_state": {"method": "r²SCAN", "program": "Our DFT code, and our DFT code for spin–orbit coupling", "energy_above_hull_meV_per_atom": 16, "band_gap_eV": 3.88, "band_gap_with_spin_orbit_eV": 3.34, "magnetic_order_without_4f_moments": "none"}, "notes_on_the_results": {"notes": ["The gap with spin–orbit coupling is HSE06's, less the 0.54 eV that the coupling takes from the gap in r²SCAN on this structure. That is only an estimate. The least direct gap with it is estimated in the same way. HSE06 itself wasn't run with the coupling, which the build that ran it can't add with 4f electrons in the core.", "The remaining notes are on the crystal's structure and ground state.", "The earlier builds can't add it with PAW files that hold 4f electrons in the core. The two runs' gaps are 3.33 eV with the coupling and 3.87 eV without it, and the gap that is given adds that change to the ground state's own."]}, "run_times": {"this_property": ["Our DFT code, HSE06 single point with band energies (12 atoms, 32 k-points, bands at 1 k-point): 31 s on 16 vCPUs (Intel Xeon)."]}}